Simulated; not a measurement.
{"formula": "C6H8MnN10O2", "space_group": "Aea2", "property": "lattice thermal conductivity", "of": {"temperature_K": 300}, "method": {"name": "the phonons' Boltzmann equation with three-phonon, four-phonon and isotope scattering but none by spins, and wave-like tunnelling between branches, on forces from r²SCAN+rVV10", "program": "The DFT code, phono3py 4.13 and FourPhonon 1.3, with our own scripts for the force constants", "known_error": "In our tests near 300 K, some in PBEsol, crystals that were too anharmonic for this method or had imaginary modes came out at 0.3 to 4 times the measured value."}, "notes": ["The forces are those of the antiferromagnetic state that was calculated, at 0 K. Heat that the spins carry is left out, and so is their scattering of phonons. That scattering would lower the lattice's part, above all where the spins are disordered. In our test at 300 K, MnF₂, MnO and MnTe, and NiO and Fe₂O₃ with a U, came out at 0.7 to 1.4 times their measured conductivities, but Cr₂O₃ at 3.4 times.", "An element's sites are numbered in the order in which the structure lists them.", "Wavevectors q are in the reciprocal axes of the conventional cell.", "The remaining notes are on the crystal's structure and ground state.", "Without a U, the gap in r²SCAN+rVV10 of a compound with moments on an open d shell can be several times too narrow.", "r²SCAN+rVV10 can choose the wrong magnetic order, or give one to a crystal that really has none."], "caution": "Some of these results are doubtful; see the notes after them.", "values": {"conductivity_W_per_m_K": null}, "structure": {"cell": {"a": 9.486, "b": 12.083, "c": 8.851}, "sites": [["Mn", "4a", 0, 0, 0.0031], ["C", "8b", 0.0085, 0.1379, 0.4937], ["C", "8b", 0.0331, 0.2488, 0.5613], ["C", "8b", 0.2062, 0.3525, 0.7053], ["O", "8b", 0.0447, 0.1713, 0.0331], ["N", "8b", 0.1482, 0.2561, 0.651], ["N", "8b", 0.1672, 0.4555, 0.6681], ["N", "8b", 0.1575, 0.4592, 0.3218], ["N", "8b", 0.1856, 0.3517, 0.3007], ["N", "8b", 0.2439, 0.0215, 0.7441], ["H", "8b", 0.0526, 0.1397, 0.3794], ["H", "8b", 0.0622, 0.0734, 0.5569], ["H", "8b", 0.1039, 0.3786, -0.014], ["H", "8b", 0.1994, 0.1844, 0.6798]], "relaxed_in": "r²SCAN+rVV10", "starting_structure": "a measured one from the Crystallography Open Database"}, "ground_state": {"method": "r²SCAN+rVV10", "program": "dft", "energy_above_hull_meV_per_atom": 203, "magnetic_order": "antiferromagnetic"}, "notes_on_the_results": {"notes": ["The conductivity isn't settled, since the calculation gives its phonons a mean width of 71.8% of their frequencies, counting none as over 100%, which is too wide for the method, whose limit is 8%. That width may be the method's error, since the crystal has stiff bonds, with phonons up to 3349 cm⁻¹, and where such bonds swing, as in a molecular ion, this method can overstate four-phonon scattering. Without four-phonon scattering, whose calculated rates are unsure once they are so high, the mean width would be 5.3%. The fitted force constants give no imaginary phonon.", "The mesh of phonons is too coarse for it. Much of the heat would pass by tunnelling between modes, which this method overestimates in a crystal of weakly bound layers, chains or molecules. The solution itself came to 2.88 W/(m K), as a mean over directions. That and the figures below may be far off, and count as no values. In our tests, crystals that were too anharmonic mostly came out at 0.4 to 0.9 times their measured conductivities, but CuI at 4 times. The force constants were fitted to the forces in 70 randomly displaced supercells, with Born charges found by perturbation theory with PBEsol+U, on the crystal as relaxed in that, with a U of 3.9 eV on Mn.", "By direction, the solution came to 2.72 W/(m K) along a, 2.91 along b and 3.01 along c. The lowest isn't settled, since much of it is tunnelling between modes, which this method overestimates across weakly bound layers or chains.", "The heat capacity is 1.86 MJ/(m³ K). In displacements as large as classical thermal motion's, the cubic forces are 11% of the harmonic ones. The strongest bonds set that figure, which says little of a loosely held atom. Over all the modes, most of which carry little heat, the phonons' widths are on average 71.8% of their frequencies, and would be 5.3% without four-phonon scattering. Four-phonon collisions make 81% of the scattering of those that carry the heat.", "Half of the heat is carried by phonons below 28 cm⁻¹, and nine tenths below 216, in a spectrum that reaches 3349 and whose widest gap runs from 1687 to 3038. Half is carried by free paths of over 1.1 nm, in modes that hold 0.10% of the heat capacity. Half is carried by phonons that are faster than 3.1 km/s, and half by those that live longer than 0.62 ps. These medians follow whichever modes still carry the heat, so more scattering can raise them.", "By frequency, in steps of 100 cm⁻¹ from zero, the shares of the heat are 84, 5, 1, 2, 2, 0, 0 and 3%, with 3% above 800. By branch, counted from the lowest at each wavevector, the first 6 carry 4, 76, 2, 0, 0 and 0%, and the other 156 together 17%.", "These are the 8 modes with the largest shares of the heat on this mesh of 90 wavevectors, each with its number of equivalent wavevectors, its frequency, speed and lifetime, and their joint share: branch 2 at q = (0, 0, 1/5), ×2, 28 cm⁻¹, 3.5 km/s, 1.8 ps, 43.9%; branch 2 at q = (1/3, 0, 1/5), ×4, 36 cm⁻¹, 2.1 km/s, 0.62 ps, 15.9%; branch 2 at q = (1/3, 0, 0), ×2, 42 cm⁻¹, 3.1 km/s, 0.14 ps, 5.1%; branch 2 at q = (0, 1/3, 0), ×2, 25 cm⁻¹, 2.6 km/s, 0.28 ps, 5.0%; branch 2 at q = (0, 0, 2/5), ×2, 52 cm⁻¹, 2.8 km/s, 0.25 ps, 3.5%; branch 3 at q = (1/3, 0, 0), ×2, 55 cm⁻¹, 2.9 km/s, 0.05 ps, 1.5%; branch 1 at q = (0, 1/3, 0), ×2, 20 cm⁻¹, 2.1 km/s, 0.12 ps, 1.4%; branch 1 at q = (1/3, 0, 0), ×2, 34 cm⁻¹, 2.6 km/s, 0.04 ps, 1.2%. The modes nearest Γ also stand for the longer waves that the mesh misses, so their shares, and those of the lowest frequencies, depend on the mesh. The four-phonon rates are sampled at random, so the lifetime and share of a mode that is scattered mostly that way can be far off.", "It would be 18% higher without four-phonon scattering, the same with one isotope of each element, and the same by relaxation times, which treat every collision as resisting the flow. Tunnelling between modes gives 100% of it, or 2.9 W/(m K), which is left out of the shares of the heat above. In grains of 100 nm, whose walls scatter every phonon, it is 2.88 W/(m K), or 100% as much. That includes 2.9 W/(m K) of tunnelling, which was calculated again with the walls' scattering added to the modes' widths. Of the heat in those grains, tunnelling aside, half is carried below 33 cm⁻¹ and nine tenths below 276, and the lowest three branches carry 82%. Tunnelling isn't calculated again for the mean values without four-phonon scattering and with one isotope of each element, but is held at 2.9 W/(m K).", "By the fitted force constants, the lowest optical mode at Γ is 70 cm⁻¹, with 51% of its kinetic energy on C (43% on C1), 32% on H (20% on H2 and 10% on H1) and 13% on N; and the lowest mode of the waves that double the cell, at q = (1/2, 1/2, 1/2), is 37 cm⁻¹, with 34% of its kinetic energy on N, 26% on C (13% on C1), 20% on Mn and 12% on O. Under 40 cm⁻¹ the fit can be off by tens of cm⁻¹, and can hide a weak instability. A mode can be low because its atoms are heavy, so these shares needn't show which atom is held most loosely.", "At 300 K its phonons are strongly damped. Heat then also shifts their frequencies, which is left out, and can change the value by a third or more. The widths and the four-phonon share may be too high, and the conductivity too low, since the crystal has stiff bonds, with phonons up to 3349 cm⁻¹, and where such bonds swing, as in a molecular ion, this method can overstate four-phonon scattering. Hydrogen's zero-point motion is large, and its effect on the force constants is left out. In our test, r²SCAN gave LiH 1.5 times its measured conductivity, and NaH 3 times a pressed pellet's.", "In its harmonic spectrum, by frozen waves, a mode at Γ or on the zone's boundary is too soft, beside the calculation's noise, to be sure of its frequency or that it's real.", "The remaining notes are on the crystal's structure and ground state.", "In rougher runs, whose k-points may differ, another magnetic order lies only 2.5 meV per Mn above the one that is given, and has a gap in r²SCAN+rVV10 that is about 0.3 eV narrower."]}, "run_times": {"this_property": ["Drawing of randomly displaced supercells: 9 s on 4 vCPUs (AMD EPYC).", "r²SCAN+rVV10 single point, 74 runs (spin-polarised): from 8 s (162 atoms, 1 k-point) to 60 s (270 atoms, 4 k-points) on 16 vCPUs (AMD EPYC), summing to 31 min.", "PBEsol+U single point (54 atoms, 3×3×3 k-mesh, spin-polarised): 16 s on 16 vCPUs (AMD EPYC).", "PBEsol+U relaxation, 2 runs (54 atoms, spin-polarised): 39 s (72 k-points, 2 steps) and 59 s (3×3×3 k-mesh, 13 steps) on 16 vCPUs (AMD EPYC).", "PBEsol+U single point with band energies, 3 runs (54 atoms, 72 k-points, spin-polarised): from 42 s (bands at 23 k-points) to 50 s (bands at 44 k-points) on 16 vCPUs (AMD EPYC), summing to 2.4 min.", "PBEsol+U DFPT permittivity and Born charges with their ground state (54 atoms, 16 k-points, further k-points of its own for the field's response, spin-polarised): 56 s on 16 vCPUs (AMD EPYC).", "phono3py and FourPhonon, phonon Boltzmann transport with three-phonon scattering and randomly sampled four-phonon processes, after a fit of force constants to given forces (54 atoms, 90 three-phonon q-points): 30 min on 16 vCPUs (Intel Xeon).", "Together these used 18 vCPU-hours."]}}